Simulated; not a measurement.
{"formula": "Zr2Fe", "space_group": "Pnma", "property": "relaxed structure and formation energy", "method": {"name": "r²SCAN", "program": "dft", "known_error": "On magnetic metals in our tests, it missed measured formation enthalpies by 0.08 eV per atom and volumes by 2% on average. Its competing phases and elements may have used any of our builds. Put on one zero, their energies agreed within 0.13 meV per atom in nine of ten, but about one magnetic run in fifty ended in another state."}, "notes": ["A learned potential took the relaxation's first steps, and DFT finished it. No distortion of lower symmetry was looked for, except any that an order of spins or orbitals brings, so the crystal may be unstable against one.", "The hull is built from a list of measured and predicted phases of these elements, in the same method. Most of those were relaxed by a learned potential and then loosely by DFT, which in a few left the potential's cell as it was.", "In our tests the cohesive energies of 22 transition metals missed by 0.4 eV per atom on average, and a compound carries its elements' errors in proportion.", "The states at the Fermi level are averaged over about 0.1 eV.", "A label such as Zr1 counts that element's sites, in the structure's order.", "The formation energy is relative to ω-Zr (lower in r²SCAN than its usual form) and ferromagnetic bcc Fe.", "r²SCAN puts the magnetic metals Cr, Fe and Co too low in energy beside many of their compounds, so one that has been made can seem unstable, most of all where that element is among its competing phases. In our tests, the formation energies of CoSb, Co₂P, Zr₂Co, HfCo₂, FeGe, FeSi and Cr₃Si lay about 0.1 to 0.2 eV per atom above measured ones, but those of Pt's alloys with Cr or Fe (CrPt₃, FePt, FePt₃ and Fe₃Pt) lay about as far below.", "r²SCAN can give a metal moments that are too large, or that the real one lacks, and can choose the wrong order."], "structure": {"cell": {"a": 6.452, "b": 4.391, "c": 8.069}, "sites": [["Zr", "4c", 0.0138, 0.25, 0.1782], ["Zr", "4c", 0.1556, 0.25, 0.5792], ["Fe", "4c", 0.2404, 0.25, 0.9041]], "relaxed_in": "r²SCAN", "before_relaxation": {"source": "a calculated one from the Alexandria database", "space_group": "Pnma", "cell": {"a": 6.504, "b": 4.346, "c": 7.977}, "sites": [["Zr", "4c", 0.0126, 0.25, 0.1701], ["Zr", "4c", 0.1464, 0.25, 0.5835], ["Fe", "4c", 0.2424, 0.25, 0.9155]]}}, "values": {"formation_energy_eV_per_atom": 0.05, "energy_above_hull_meV_per_atom": 150, "cohesive_energy_eV_per_atom": 5.3, "band_gap_eV": 0.0, "states_at_fermi_level_per_eV_per_atom": 0.87, "unenhanced_sommerfeld_coefficient_mJ_per_K2_per_mol_of_atoms": 2.04, "density_g_per_cm3": 6.92, "volume_Å3_per_atom": 19.05, "magnetic_order": "antiferromagnetic", "kind_of_order_is_decided_in_this_method": true, "net_moment_μB_per_formula_unit": 0.0, "dimensions_of_bonding": 3, "is_polar": false, "nearest_neighbours_Å": {"Zr–Fe": 2.65}, "neighbours": {"Zr1": "5 Fe (1 at 2.65, 2 at 2.82 and 2 at 3.26 Å) and 10 Zr at 3.11 to 3.62 Å", "Zr2": "4 Fe (2 at 2.68 and 2 at 2.70 Å) and 8 Zr at 3.11 to 3.36 Å", "Fe": "9 Zr (7 at 2.65 to 2.82 and 2 at 3.26 Å)"}, "lowest_mixture_of_other_formulas": [{"formula": "ZrFe2", "space_group": "Fd-3m", "share_of_atoms": 0.5, "formation_energy_eV_per_atom": -0.199, "structure_is_from": "the Materials Project"}, {"formula": "Zr", "share_of_atoms": 0.5}], "energy_above_that_mixture_meV_per_atom": 150}, "measured": ["Measured on Zr2Fe (phase not stated): band gap 0 eV (a metal, no gap).", "Measured on Zr2Fe (I4/mcm): band gap 0 eV (a metal, no gap).", "Measured on Zr2Fe (I4/mcm): volume 19.01 Å³/atom (diffraction)."], "notes_on_the_results": {"notes": ["Another structure of this formula, a measured one (COD 1523794) in space group I4/mcm, lies 38 meV per atom below the crystal. That structure has a formation energy of 0.012 eV per atom and 19.0 Å³ per atom, and is listed with 6 atoms in its primitive cell. On its own mesh of k-points, that structure's gap is zero in r²SCAN."]}, "run_times": {"relaxation_and_ground_state": ["The learned potential PET-OMat, first guess at the structure, which DFT may not use (12 atoms): 10 s on 4 vCPUs (Intel Xeon).", "r²SCAN single point, 30 runs (12 atoms): from 19 s (160 k-points, light settings) to 1.7 min (144 k-points, spin-polarised, light settings) on 4 vCPUs (Intel Xeon), summing to 27 min.", "r²SCAN single point, 14 runs: from 11 s (12 atoms, 144 k-points, spin-polarised, light settings) to 60 s (12 atoms, 360 k-points, spin-polarised) on 16 vCPUs (Intel Xeon), summing to 6.4 min.", "r²SCAN relaxation, 5 runs (12 atoms): from 26 s (168 k-points, 7 steps) to 1.8 min (168 k-points, spin-polarised, 11 steps) on 16 vCPUs (Intel Xeon), summing to 5.7 min.", "r²SCAN single point (12 atoms, 144 k-points, spin-polarised, light settings): 1.8 min on 4 vCPUs (Intel Xeon).", "r²SCAN single point with band energies (12 atoms, 360 k-points, bands at 198 k-points, spin-polarised): 99 s on 16 vCPUs (Intel Xeon).", "Together these used 5.6 vCPU-hours."]}}